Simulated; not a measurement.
{"formula": "Cs3Ca2I7", "space_group": "I4/mmm", "property": "effective masses", "method": {"name": "r²SCAN+rVV10 without spin–orbit coupling or phonons, as the bare bands' conductivity masses, averaged over each edge's carriers at 300 K", "program": "The DFT code and BoltzTraP2 26.3.1", "known_error": "We have no test on bands as narrow as its holes', whose masses depend strongly on the functional, and whose real carriers often hop as small polarons, while in our tests the electrons' masses of 12 semiconductors were 8% off HSE06's."}, "notes": ["A carrier's mass is the harmonic mean over directions.", "The distance to the next band is the least at one k-point, among the states within 0.1 eV of the edge.", "Spin–orbit coupling on its heavy atoms can change the masses markedly.", "Values are capped at 50 mₑ. A heavier mass is only rough, and the interpolation's noise can make it far too light.", "Coordinates of k are in the reciprocal axes of the conventional cell.", "The remaining notes are on the crystal's structure and ground state.", "The gap of a halide in r²SCAN+rVV10 is typically 25 to 35% too narrow, by our tests.", "With spin–orbit coupling a gap in r²SCAN+rVV10 is usually too narrow, so it needn't be nearer the real one than the gap without."], "structure": {"cell": {"a": 6.083, "c": 31.029}, "sites": [["Cs", "2a", 0, 0, 0], ["Cs", "4e", 0, 0, 0.1796], ["Ca", "4e", 0, 0, 0.3996], ["I", "2b", 0, 0, 0.5], ["I", "4e", 0, 0, 0.3011], ["I", "8g", 0, 0.5, 0.0947]], "relaxed_in": "r²SCAN+rVV10", "starting_structure": "a calculated one from the Alexandria database"}, "values": {"electron_mass_mₑ": 0.62, "electron_masses_by_direction_mₑ": {"in the ab plane": 0.41, "along c": "over 50"}, "electron_density_of_states_mass_mₑ": 1.1, "effective_density_of_conduction_states_at_300_K_per_cm3": 2.7e+19, "conduction_bottom_at": "Γ", "distance_to_the_next_conduction_band_eV": 0.06, "hole_mass_mₑ": 3.4, "hole_masses_by_direction_mₑ": {"in the ab plane": 2.9, "along c": 5.5}, "hole_density_of_states_mass_mₑ": 5.1, "effective_density_of_valence_states_at_300_K_per_cm3": 2.9e+20, "valence_top_at": "zone-boundary point k = (0.5, 0.5, 0)", "distance_to_the_next_valence_band_eV": 0.0}, "ground_state": {"method": "r²SCAN+rVV10", "program": "dft", "energy_above_hull_meV_per_atom": 25, "magnetic_order": "none"}, "notes_on_the_results": {"notes": ["Electrons, whose edge lies at Γ: 0.41 mₑ in the ab plane and 290 along c, with a harmonic mean of 0.62. Their density-of-states mass, with all bands and valleys, is 1.05 mₑ. At the edge's own wavevector, the next band lies 0.08 eV higher. Among the states within 0.1 eV of the edge, that vertical distance falls to about 0.06 eV."]}, "run_times": {"this_property": ["r²SCAN+rVV10 single point with band energies (12 atoms, 25 k-points, bands at 18 k-points): 33 s on 4 vCPUs (Intel Xeon).", "r²SCAN+rVV10 single point with band energies, 5 runs (12 atoms, 25 k-points): from 25 s (bands at 85 k-points) to 61 s (bands at 320 k-points) on 16 vCPUs (Intel Xeon), summing to 3.5 min.", "BoltzTraP2, band interpolation and Boltzmann transport (12 atoms, 11 bands, 417 irreducible k-points): 12 s on 4 vCPUs (AMD EPYC).", "Together these used 58 vCPU-minutes."]}}